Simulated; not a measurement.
{"formula": "C26H32N8O6S2", "space_group": "P-1", "property": "refractive index and optical absorption", "method": {"name": "r²SCAN+rVV10 by independent particles, moved to HSE06's gap, without excitons, local fields, phonons or spin–orbit coupling", "program": "dft", "known_error": "In our tests on three crystals of molecules or rare-gas atoms the refractive index was 6 to 9% too high, partly because their relaxed cells are denser than the measured ones."}, "notes": ["Local fields, which are strong in a molecule or a molecular ion, would lower the index most along its bonds, and can halve the birefringence, though they hardly changed a carbonate's.", "The onsets rest on HSE06's gap, which is too narrow in such crystals, and leave out excitons, which lower a real edge and so take back much of that error, or reverse it. In our two tests, that gap lay 0.3 and 0.4 eV above the measured edge of absorption.", "The remaining notes are on the crystal's structure and ground state.", "In a crystal of molecules, the gap in r²SCAN+rVV10 was typically 35 to 45% narrower than by G₀W₀ in our tests."], "structure": {"cell": {"a": 7.655, "b": 8.003, "c": 12.461, "alpha": 91.64, "beta": 95.03, "gamma": 104.96}, "sites": [["C", "2i", 0.0021, 0.2656, 0.3509], ["C", "2i", 0.0453, 0.7376, 0.9772], ["C", "2i", 0.0673, 0.7249, 0.0886], ["C", "2i", 0.0784, 0.9068, 0.6892], ["C", "2i", 0.0907, 0.6089, 0.6619], ["C", "2i", 0.1295, 0.3186, 0.0736], ["C", "2i", 0.2385, 0.3853, 0.9122], ["C", "2i", 0.2495, 0.7745, 0.1514], ["C", "2i", 0.2567, 0.9475, 0.742], ["C", "2i", 0.2674, 0.6522, 0.7137], ["C", "2i", 0.3495, 0.8221, 0.7535], ["C", "2i", 0.3934, 0.8417, 0.4532], ["C", "2i", 0.4216, 0.1378, 0.4868], ["H", "2i", 0.0289, 0.4769, 0.6312], ["H", "2i", 0.051, 0.1534, 0.7044], ["H", "2i", 0.1418, -0.0041, 0.3561], ["H", "2i", 0.1384, 0.2988, 0.3916], ["H", "2i", 0.1594, 0.787, 0.9313], ["H", "2i", 0.1571, 0.3159, 0.1603], ["H", "2i", 0.2584, 0.8823, 0.2094], ["H", "2i", 0.2696, 0.6659, 0.1979], ["H", "2i", 0.287, 0.8054, 0.5084], ["H", "2i", 0.3211, 0.0803, 0.7704], ["H", "2i", 0.358, 0.811, 0.0987], ["H", "2i", 0.3167, 0.1113, 0.543], ["H", "2i", 0.3699, 0.7424, 0.3878], ["H", "2i", 0.4174, 0.2552, 0.4454], ["H", "2i", 0.4877, 0.8551, 0.7916], ["H", "2i", 0.5108, 0.5085, 0.9046], ["O", "2i", 0.2937, 0.3451, 0.6631], ["O", "2i", 0.3832, -0.0003, 0.4054], ["O", "2i", 0.4226, 0.427, 0.2799], ["N", "2i", 0.0112, 0.9696, 0.3227], ["N", "2i", 0.0763, 0.3348, 0.8557], ["N", "2i", 0.2731, 0.3824, 0.0196], ["N", "2i", 0.3896, 0.4473, 0.8583], ["S", "2i", 0.387, 0.4972, 0.7295]], "relaxed_in": "r²SCAN+rVV10", "starting_structure": "a measured one from the Crystallography Open Database"}, "values": {"refractive_index_at_long_wavelengths": 1.71, "electronic_permittivity": 2.92, "refractive_index_at_589_nm": 1.76, "refractive_index_at_589_nm_by_polarisation": {"at 16° from c": 1.66, "at 34° from b": 1.74, "at 28° from a": 1.85}, "birefringence_at_long_wavelengths": 0.157, "birefringence_at_589_nm": 0.19, "abbe_number": 20, "onset_of_direct_absorption_at_1_per_μm_eV": 3.63, "onset_above_band_gap_eV": 0.01, "onset_of_direct_absorption_at_10_per_μm_eV": 4.31, "direct_absorption_at_589_nm_per_μm": 0, "efficiency_of_an_ideal_solar_cell_0.5_μm_thick_by_direct_absorption_percent": 0.6}, "ground_state": {"method": "r²SCAN+rVV10", "program": "dft", "energy_above_hull_meV_per_atom": 222, "magnetic_order": "none"}, "notes_on_the_results": {"notes": ["Every transition is moved up by 0.82 eV, which makes the least direct gap 3.63 eV, as in HSE06. That is also its band gap, to within 0.02 eV.", "The transition across r²SCAN+rVV10's least direct gap, at Γ, is weak: its Kane energy 2|p|²/m is 0.09 eV, as a mean over polarisations. The first transition at that point whose mean Kane energy is 1 eV or more lies 0.79 eV higher.", "Some polarisation reaches 1 per μm at 3.63 eV, and each has done so by 4.33 eV. But they don't all reach it at once until 4.82 eV.", "Up to 11 eV, the mean ε₂, smoothed by 0.1 eV, has 5 peaks, of which the lowest in energy and the most prominent are 2.7 at 4.4 eV, 2.9 at 4.8 eV, 2.1 at 5.7 eV and 2.3 at 6.3 eV."]}, "run_times": {"this_property": ["HSE06 single point with band energies (74 atoms, 12 k-points, bands at 6 k-points): 52 s on 32 vCPUs (Intel Xeon).", "r²SCAN+rVV10 single point with independent-particle optics (74 atoms, 24 k-points, 290 bands, k·p interpolation between the k-points): 1.9 min on 16 vCPUs (Intel Xeon).", "r²SCAN+rVV10 single point with independent-particle optics (74 atoms, 24 k-points, 1 k-point for the optics, 103 empty bands): 35 s on 16 vCPUs (AMD EPYC).", "Together these used 68 vCPU-minutes."]}}